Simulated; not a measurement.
{"material": "LaAl₀.₂₅In₀.₇₅O₃/KSbO₃ on K₀.₅Na₀.₅Ta₀.₇₅Nb₀.₂₅O₃(001)", "family": "junctions of perovskite oxides", "design": {"substrate": "K0.5Na0.5Ta0.75Nb0.25O3", "face": "001", "first": "LaAl0.25In0.75O3", "second": "KSbO3"}, "method": "PAW at 520 eV. Each layer is relaxed in r²SCAN as a strained bulk crystal. Its band edges are those of a dielectric-dependent hybrid, which is PBE0 with its share of exact exchange set once to the inverse of the layer's electronic permittivity in r²SCAN. r²SCAN adds the shifts from a finer k-mesh and from spin–orbit coupling. The potentials at the atoms of an r²SCAN superlattice line up the two layers, whose middles are held while the interfaces relax, and the barriers are the mean of its two interfaces'.", "check_against_measurements": {"summary": "The barrier for holes was compared with five measured junctions (Schafranek et al., 2011; Treske et al., 2015; Baniecki et al., 2017; Kim et al., 2019; Hoffmann et al., 2026), which are too few for a verdict. Two of the five are photoemission values that their authors think 0.3 and 0.4 eV too small, and two more junctions were left out since laboratories disagree. Its mean error was 0.58 eV in a value, more than the measured values' mean size of 0.34 eV, and 0.43 eV in a change between two junctions, which beats predicting no change (0.73 eV) only through one of the five. Two barriers calculated as 1.1 eV were measured as 0.16 and 0.30 eV, and one calculated as −0.54 eV as 0.15 eV. HSE06, which hadn't been chosen beforehand, did better on the same five, with 0.37 eV in a value and 0.16 eV in a change. The barrier for electrons did worse than predicting no change, with a mean error of 1.2 eV on six junctions, whose values were derived from valence offsets and gaps, or from tunnelling fits that their authors call underestimates (Kim et al., 2017 and 2019; Cho et al., 2021). Alloys and the gaps are unchecked.", "properties": {"barrier for holes": {"bar": "missed, with too few cases, an error in a change of 0.43 eV, against a bar of 0.35 and 0.73 for predicting no change, and an error in a value of 0.58 eV, against a bar of 0.17", "least_change_taken_as_resolved": "0.75 eV"}}, "failed": {"barrier for electrons": "an error in a change of 0.83 eV, against a bar of 0.13 and 0.27 for predicting no change"}}, "no_result": "A layer has next to no gap in r²SCAN, so it has no permittivity to set the hybrid by.", "run_times": ["r²SCAN relaxation of a strained layer in the DFT code, 4 runs (20 atoms): 36 to 108 s each on 16 vCPUs (Intel Xeon).", "r²SCAN bands and permittivity of a strained layer in the DFT code (20 atoms): 121 s on 16 vCPUs (Intel Xeon).", "r²SCAN bands and permittivity of a strained layer in the DFT code, with no result: 10 s on 16 vCPUs (Intel Xeon).", "r²SCAN relaxation of the superlattice (120 atoms): 308 s on 16 vCPUs (Intel Xeon)."]}